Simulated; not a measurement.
{"formula": "Ni7Si3", "space_group": "C2/m", "property": "orbital make-up of the electronic states", "method": {"name": "r²SCAN, with Löwdin's projections of the states", "program": "our DFT code", "known_error": "In our tests on 61 crystals, our DFT code and VASP agreed within 0.05 eV on a centre and 1 point on a share nine times in ten, but another choice of orbitals often changes a share by 10 to 60% of itself, and typically moves a centre by 0.1 eV, or by 0.3 for an early metal's d and 0.7 for a metal's p."}, "notes": ["Our DFT code projects the states on free atoms' orbitals, made orthogonal by Löwdin's method, and our own script averages over energy, so counts and shares are approximate.", "A shell's centre is the mean energy of the middle 80% of its filled states, over all its element's atoms, and its marks are the means around their 10% and 90% points. Its count includes its share of the bonds, so a formally empty shell has one too.", "Energies are from the Fermi level, and states are counted down to −12 eV, or −17 for Si 3p. A shell may have gaps between its marks, so its centre is a mean and needn't be a level. Weight in a distant band can pull a mark far out, and the centre too.", "Densities of states are of both spins, and are converged to about 5%, except beside narrow peaks and in dips. Those at the Fermi level are averaged over about 0.1 eV, so beside a steep edge they take in its tail.", "The rest of the states lies in shells that aren't named, such as most elements' outer s, or in no orbital, as between the atoms. Most metals' empty p shells aren't projected on, so their neighbours' counts and shares take in part of that weight."], "values": {"filled_shells": {"Ni 3d": {"electrons_per_atom": 8.9, "centre_eV": -2.41, "lower_mark_eV": -4.6, "upper_mark_eV": -0.9}, "Si 3p": {"electrons_per_atom": 3.1, "centre_eV": -5.2, "lower_mark_eV": -8.2, "upper_mark_eV": -2.1}}, "states_at_the_fermi_level_per_eV_per_atom": 0.52, "mean_states_per_eV_per_atom_in_ranges_from_the_fermi_level": {"−1.5 to 0 eV": 1.09, "−0.3 to 0 eV": 0.47, "0 to 0.3 eV": 0.52, "0 to 1.5 eV": 0.39}, "shares_at_the_fermi_level_percent": {"Ni 3d": 75, "Si 3p": 17, "the rest": 8}, "states_at_the_fermi_level_per_eV_per_atom_of_its_element": {"Ni 3d": 0.56, "Si 3p": 0.3}}, "structure": {"cell": {"a": 12.274, "b": 3.639, "c": 4.881, "beta": 103.72}, "sites": [["Ni", "2a", 0, 0, 0], ["Ni", "4i", 0.2067, 0, 0.6419], ["Ni", "4i", 0.3784, 0, 0.1253], ["Ni", "4i", 0.4162, 0, 0.6503], ["Si", "2c", 0, 0, 0.5], ["Si", "4i", 0.191, 0, 0.1609]], "relaxed_in": "r²SCAN", "starting_structure": "a calculated one from the Alexandria database"}, "ground_state": {"method": "r²SCAN", "program": "our DFT code", "energy_above_hull_meV_per_atom": 32, "magnetic_order": "none"}, "notes_on_the_results": {"notes": ["Within 1.5 eV of the Fermi level the density of states, per eV and atom and averaged over about 0.1 eV, is highest (2.25) at the lower end of that range. Within 1.5 eV of the Fermi level it is lowest (0.29) at the upper end of that range."]}, "run_times": {"this_property": ["Our DFT code, r²SCAN single point with density of states (10 atoms, 800 k-points, 5,054-point k-mesh for the density of states): 55 s on 16 vCPUs (AMD EPYC)."]}}